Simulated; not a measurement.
{"formula": "Mg8Sn3Si", "space_group": "Pm-3m", "property": "elastic stiffness", "method": {"name": "r²SCAN, from the stresses under strains of about 1% with the atoms relaxed, at 0 K", "program": "dft", "known_error": "In our tests of r²SCAN on semiconductors and insulators without moments, the bulk modulus was typically 6% from the measured one (167 crystals), and the shear modulus 4%, mostly too high (57). The strained cells have tetrahedra with Blöchl's correction."}, "notes": ["The constants are the independent ones, in Voigt's notation.", "The first three moduli are a polycrystal's, as Hill's means of Reuss's and Voigt's bounds, and they give the sound speeds and the Debye temperature. The hydrostatic bulk modulus is a single crystal's, in the limit of zero pressure. The minimum conductivity is Cahill's estimate of what vibrations alone would carry in the same solid fully disordered, at high temperature, and isn't the crystal's.", "An elastically stable crystal can still have unstable vibrations.", "The values leave out spin–orbit coupling.", "The remaining notes are on the crystal's structure and ground state.", "The ground state's two gaps alone don't show whether spin–orbit coupling has inverted the bands.", "With spin–orbit coupling a gap in r²SCAN is usually too narrow, unless the bands are inverted, so it needn't be nearer the real one than the gap without."], "caution": "The crystal's structure or ground state is in some doubt; see the notes after the results.", "structure": {"cell": {"a": 6.656}, "sites": [["Mg", "8g", 0.2445, 0.2445, 0.2445], ["Sn", "3c", 0, 0.5, 0.5], ["Si", "1a", 0, 0, 0]], "relaxed_in": "r²SCAN", "starting_structure": "a calculated one from the Alexandria database"}, "values": {"bulk_modulus_GPa": 48.8, "shear_modulus_GPa": 39.4, "young_modulus_GPa": 93.1, "poisson_ratio": 0.18, "elastically_stable": true, "elastic_constants_GPa": {"C11": 96.7, "C12": 24.8, "C44": 41.9}, "density_g_per_cm3": 3.26, "hydrostatic_bulk_modulus_GPa": 48.8, "bulk_modulus_bounds_GPa": [48.8, 48.8], "shear_modulus_bounds_GPa": [39.2, 39.5], "universal_anisotropy_index": 0.04, "bulk_over_shear_modulus": 1.24, "young_moduli_along_x_y_z_GPa": [86.6, 86.6, 86.6], "linear_compressibilities_along_x_y_z_per_TPa": [6.84, 6.84, 6.84], "longitudinal_sound_speed_km_per_s": 5.57, "transverse_sound_speed_km_per_s": 3.48, "mean_sound_speed_km_per_s": 3.83, "debye_temperature_K": 392, "minimum_lattice_thermal_conductivity_W_per_m_K": 0.82}, "ground_state": {"method": "r²SCAN", "program": "dft", "energy_above_hull_meV_per_atom": 14, "magnetic_order": "none"}, "notes_on_the_results": {"notes": ["The remaining notes are on the crystal's structure and ground state.", "In r²SCAN, a gap as narrow as this crystal's is often half the real one, or less."]}, "run_times": {"this_property": ["r²SCAN relaxation in a fixed cell for the elastic constants, 2 runs (12 atoms, 10×10×10 k-mesh, 3 steps): 19 to 21 s each on 16 vCPUs (AMD EPYC)."]}}